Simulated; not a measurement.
{"formula": "Ag5S2F", "space_group": "Cm", "property": "optical response and colour of a metal", "method": {"name": "r²SCAN", "program": "dft", "known_error": "In our tests on 21 metals, its reflectance near 633 nm missed the measured one by 4 percentage points in the median, but by 19 to 28 in copper, TiN and AuAl₂, and in an earlier test by 38 in VN."}, "notes": ["The spectrum is that of independent particles, without local fields or spin–orbit coupling. The free electrons' damping isn't calculated, but taken as 0.1 eV. The transitions between bands are smeared by 0.1 eV, and their lifetimes, which would smooth peaks and dips, are left out.", "A reflectance is a flat surface's at normal incidence, and the colour is that of its mirror reflection in daylight. They and ε are means over polarisations. The film is free-standing and has that mean ε, and the sunlight is AM1.5G. The sphere is far smaller than the wavelength, and a value for a range is a mean over photon energy. The dip is the lowest clear local minimum from 390 to 750 nm, and its place is only rough.", "r²SCAN puts the filled d bands of Ag too high, so any transitions from them begin too low, in a true metal by some tenths of an eV.", "The remaining notes are on the crystal's structure and ground state.", "r²SCAN puts Cu's and Ag's filled d levels too high, so such a compound's gap is typically 0.6 to 1.1 eV too narrow, and can close."], "values": {"unscreened_plasma_energy_of_free_electrons_eV": null, "polarisation_of_plasmon_and_onset": "none, as they are those of the mean ε", "lowest_plasmon_eV": null, "interband_onset_eV": null, "reflectance_percent": {"450 nm": 27, "550 nm": 30, "633 nm": 31, "650 nm": 31}, "permittivity_at_633_nm": {"ε1": 8.0, "ε2": 7.1}, "dip_in_reflectance": {"wavelength_nm": 440, "reflectance_percent": 26}, "interband_ε2": {"0.5 eV": 1.4, "0.75 eV": 4.8, "1 eV": 8.0, "1.25 eV": 8.7, "1.5 eV": 7.3, "2 eV": 7.2, "3 eV": 5.9, "5 eV": 6.4}, "colour_CIELAB": {"L*": 62, "a*": 0, "b*": 4, "C*": 4}, "sunlight_absorbed_by_an_opaque_piece_percent": 68, "daylight_through_a_10_nm_film_percent": 49, "width_of_hyperbolic_range_eV": 0.0, "absorption_of_a_small_sphere_in_water_um2_per_um3": {"400 to 700 nm": 12, "700 to 1350 nm": 4.9}, "mean_interband_ε2_from_800_to_2500_nm": 6.5}, "structure": {"cell": {"a": 8.487, "b": 8.921, "c": 3.942, "beta": 107.25}, "sites": [["Ag", "2a", 0, 0, 0], ["Ag", "2a", 0.2872, 0, 0.6087], ["Ag", "2a", 0.6371, 0, 0.8127], ["Ag", "4b", 0.441, 0.2104, 0.2482], ["S", "4b", 0.1516, 0.2246, 0.8354], ["F", "2a", 0.8361, 0, 0.3903]], "relaxed_in": "r²SCAN", "starting_structure": "a calculated one from the Alexandria database"}, "ground_state": {"method": "r²SCAN", "program": "dft", "energy_above_hull_meV_per_atom": 46, "magnetic_order": "none"}, "notes_on_the_results": {"notes": ["In this method it is a semimetal, whose few free carriers depend on how the Fermi level is smeared. Their plasma energy comes out about 0.7 eV (0.8 along b, 0.7 nearly perpendicular to the bc plane and 0.7 at 3° from c), which is too rough to count as a value, and the plasmon gets none either.", "Up to 8 eV, the mean ε₂ of the transitions between bands has local peaks of 9.1 at 1.2 eV and 7.2 at 3.9 eV. It is already over 1 at 0.3 eV, the lowest energy that is looked at, so no onset is given.", "At 633 nm, depending on the polarisation, the reflectance runs from 27 to 35%, a contrast of 8 points.", "The absorption of a small sphere of it in water has no strong, clear peak between 0.5 and 5 eV, but rises to 44 μm² per μm³ by 5 eV. The sphere's plasmon needs ε₁ near −3.5 and a small ε₂.", "From 7.93 eV to 8 eV, the highest that is looked at, ε₁ is negative for one polarisation and positive for another. But to count as hyperbolic it has to be larger in size than ε₂ in both, and no such range is 0.05 eV wide. Within that stretch it comes nearest at 7.99 eV, where ε is −0.04 + 3.7i at 32° from a and 0.38 + 4.4i at 15° from c."]}, "run_times": {"this_property": ["r²SCAN single point with independent-particle optics (8 atoms, 432 k-points, 216-point k-mesh for the optics, 101 bands, k·p interpolation between the k-points): 1.7 min on 4 vCPUs (AMD EPYC)."]}}